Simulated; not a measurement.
{"material": "amorphous Zn₀.₈Ta₀.₂O₁.₃ on Si", "family": "amorphous insulators on silicon, germanium and other cubic channels", "design": {"channel": "Si", "host": "Zn", "guest": "Ta", "share": 0.2, "nitrogen": 0}, "what": "band alignment of amorphous Zn₀.₈Ta₀.₂O₁.₃ and Si(001), as the mean of 10 stacks", "method": "A stack is periodic, with two abrupt interfaces on Si(001), and has no native oxide, interlayer, hydrogen or fixed charge. The insulator has just enough extra anions to take the electrons of the faces' cut bonds. The insulator was melted and quenched between the faces by the learned potential PET-MAD, with every mass set to 25 u, under restraints that keep the channel whole, its back bonds free of anions, the anions apart and the film unpolarised. Then r²SCAN relaxed it for up to about eight steps at one k-point, with the channel's inner planes held, and lined up the two sides by the potentials at their atoms. The insulator's edges are medians over 6 cells of the glass alone, which PET-MAD quenched and r²SCAN relaxed. They are from PBE0 with 1/ε∞ of exact exchange, in one snapshot of PET-MAD's zero-point and 300 K vibrations. The channel's edges are HSE06's at r²SCAN's lattice, with the valence edge raised as spin–orbit coupling raises r²SCAN's. The code is our DFT code, but for the channel's lattice and spin–orbit shift and the glass's ε∞, which are VASP's. The optical permittivity is from r²SCAN in VASP.", "check_against_measurements": {"summary": "This method failed its check, against internal photoemission from one group on 12 channels and photoemission from seven groups on silicon. Between channels, a change in the insulator's conduction edge over the channel's valence edge was 0.68 eV off (root mean square), where 0.5 was allowed and predicting no change gives 0.70. A change of insulator was 0.69 eV off for electrons, against 0.64, and 0.87 for holes, against 0.92. Without silica, both were about twice as far off as predicting no change. Against internal photoemission, the conduction edges of insulators other than silica lay 0.5 eV too low on silicon, on average, and 0.5 eV too high on germanium. Barriers for holes were 0.7 eV too high on average, and Al₂O₃'s and HfO₂'s on silicon 0.9 to 2.3 eV too high. Nine of the alloy channels weren't compared, SiGe among them. The channel's gap, which the barrier for electrons subtracts, is unchecked, as are the density, the permittivity and the bonds.", "properties": {}}, "caveats": ["The potential feels no long-range field, and it sets where the ions near the interface end up, and so the interface's dipole. Melting eight pairs again in r²SCAN moved their mean barriers by up to 0.7 eV, and the standard errors leave that out.", "A stack has a gap if r²SCAN gives it over 0.3 eV at its one k-point. The others are averaged in, and the mean is unsound if they are the majority.", "By our own rule, a cell is partly crystallised if its cations' strongest Bragg peak is over half a perfect crystal's. Glassy ones have 0.15 to 0.4 of it, and some lie between.", "The hybrid's gaps of these glasses can miss those of real films by about 2 eV either way. Silica's is 9.9 eV against a measured 8.9 (Afanas'ev and Stesmans, 2000)."], "percent_of_stacks_with_a_gap": 80.0, "channel_gap_ev": 1.117, "values": {"electron_barrier_ev": 0.044, "hole_barrier_ev": 3.104, "insulator_gap_ev": 4.265, "density_g_cm3": 6.205, "optical_permittivity": 3.961}, "standard_errors_of_sampling": {"electron_barrier_ev": 0.115, "hole_barrier_ev": 0.116, "insulator_gap_ev": 0.038, "density_g_cm3": 0.057, "optical_permittivity": 0.039}, "standard_deviation_between_stacks_ev": 0.355, "with_the_glass_edges_from": {"r2scan": {"electron_barrier_ev": -0.631, "hole_barrier_ev": 1.929}, "hse06": {"electron_barrier_ev": -0.23, "hole_barrier_ev": 2.761}, "dielectric_dependent_pbe0_at_rest": {"electron_barrier_ev": 0.124, "hole_barrier_ev": 3.178}}, "partly_crystallised_but_counted_with_the_rest": {"stacks": "0 of 10", "cells_of_the_glass": "0 of 6"}, "definitions": "The barrier for holes is the channel's valence edge less the insulator's, and that for electrons is the insulator's conduction edge less the channel's. By our own rule, the glass's valence edge passes over one filled level for every 20 anions, which in oxides usually puts it 0.2 to 0.7 eV under the highest, and with nitrogen can put it further. Its conduction edge passes over up to as many empty levels that are spread over fewer than ten atoms.", "run_times": ["r²SCAN and HSE06 on the channel's crystal in our DFT code (8 atoms): 26 s on 16 vCPUs (Intel Xeon).", "melt, quench and vibrations of the glass with PET-MAD, 6 runs (115 atoms): 2,824 to 3,117 s each on 4 vCPUs (AMD EPYC).", "r²SCAN relaxation of the glass in our DFT code, 6 runs (115 atoms): 147 to 1,244 s each on 16 vCPUs (AMD EPYC, Intel Xeon).", "levels of the glass in our DFT code, once with HSE06 and twice with dielectric-dependent PBE0, 6 runs (115 atoms): 307 to 850 s each on 16 vCPUs (AMD EPYC, Intel Xeon).", "melt and quench of the insulator on the channel with PET-MAD, 10 runs (242 atoms): 612 to 1,762 s each on 16 vCPUs (AMD EPYC, Intel Xeon).", "r²SCAN relaxation of the stack in our DFT code, 10 runs (242 atoms): 184 to 852 s each on 16 vCPUs (AMD EPYC, Intel Xeon)."]}